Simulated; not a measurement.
{"formula": "Ti2ON2", "space_group": "P1", "property": "refractive index and optical absorption", "method": {"name": "r²SCAN by independent particles, moved to HSE06's gap, without excitons, local fields, phonons or spin–orbit coupling", "program": "dft", "known_error": "In our tests on 54 crystals with direct gaps over 1.2 eV, it missed the refractive index measured below the gap by 3% on average, while Abbe numbers were about a quarter too high, and absorption near the edge was often only half the measured."}, "notes": ["The onsets share the error of HSE06's gap. In our tests on 25 oxides of early transition metals to which it gave 2 to 4 eV, HSE06 missed the measured gap, mostly an edge of absorption, by 0.4 eV on average, and was usually too wide.", "The remaining notes are on the crystal's structure and ground state.", "The gap in r²SCAN is typically 20 to 30% too narrow, by our tests."], "caution": "Some of these results are doubtful; see the notes after them.", "structure": {"cell": {"a": 8.136, "b": 8.163, "c": 8.177, "alpha": 109.53, "beta": 109.42, "gamma": 109.27}, "sites": [["Ti", "1a", 0, 0, 0], ["Ti", "1a", 0.007, 0.4925, 0.5024], ["Ti", "1a", 0.0463, 0.6968, 0.242], ["Ti", "1a", 0.2189, 0.1702, 0.4542], ["Ti", "1a", 0.2597, 0.466, 0.221], ["Ti", "1a", 0.2698, 0.9573, 0.7089], ["Ti", "1a", 0.3009, 0.7449, 0.9567], ["Ti", "1a", 0.4666, 0.2081, 0.17], ["Ti", "1a", 0.4909, 0.9091, 0.4094], ["Ti", "1a", 0.5158, 0.423, 0.9139], ["Ti", "1a", 0.546, 0.708, 0.7505], ["Ti", "1a", 0.7171, 0.6672, 0.4666], ["Ti", "1a", 0.7436, 0.9575, 0.1993], ["Ti", "1a", 0.7565, 0.4658, 0.7055], ["Ti", "1a", 0.7944, 0.2534, 0.963], ["Ti", "1a", 0.9708, 0.2167, 0.6641], ["O", "1a", 0.0277, 0.2174, 0.9294], ["O", "1a", 0.2052, 0.9497, 0.9302], ["O", "1a", 0.21, 0.1893, 0.7183], ["O", "1a", 0.4886, 0.4653, 0.1659], ["O", "1a", 0.7127, 0.1809, 0.669], ["O", "1a", 0.7646, 0.9161, 0.4425], ["O", "1a", 0.9794, 0.735, 0.4732], ["O", "1a", 0.9811, 0.906, 0.1947], ["N", "1a", 0.0197, 0.4465, 0.2456], ["N", "1a", 0.0319, 0.4908, 0.7577], ["N", "1a", 0.2434, 0.6803, 0.1578], ["N", "1a", 0.2626, 0.2266, 0.2521], ["N", "1a", 0.2941, 0.7255, 0.6981], ["N", "1a", 0.3057, 0.9678, 0.4843], ["N", "1a", 0.481, 0.6894, 0.4786], ["N", "1a", 0.48, 0.415, 0.6592], ["N", "1a", 0.5209, 0.6822, 0.9855], ["N", "1a", 0.5281, 0.1813, 0.9391], ["N", "1a", 0.5294, 0.0067, 0.2157], ["N", "1a", 0.7147, 0.4118, 0.433], ["N", "1a", 0.7501, 0.9978, 0.9768], ["N", "1a", 0.7953, 0.5084, 0.9831], ["N", "1a", 0.8106, 0.7343, 0.7482], ["N", "1a", 0.9922, 0.2293, 0.4345]], "relaxed_in": "r²SCAN", "starting_structure": "a calculated one from the Materials Project"}, "values": {"refractive_index_at_long_wavelengths": 2.99, "electronic_permittivity": 8.92, "refractive_index_at_589_nm": 3.3, "refractive_index_at_589_nm_by_polarisation": {"at 17° from c": 3.28, "at 11° from a": 3.3, "at 50° from b": 3.31}, "birefringence_at_long_wavelengths": 0.026, "birefringence_at_589_nm": 0.035, "abbe_number": null, "onset_of_direct_absorption_at_1_per_μm_eV": 2.65, "onset_above_band_gap_eV": 0.56, "onset_of_direct_absorption_at_10_per_μm_eV": 3.03, "direct_absorption_at_589_nm_per_μm": 0.0099, "efficiency_of_an_ideal_solar_cell_0.5_μm_thick_by_direct_absorption_percent": 10.5}, "ground_state": {"method": "r²SCAN", "program": "dft", "energy_above_hull_meV_per_atom": 59, "magnetic_order": "none"}, "notes_on_the_results": {"notes": ["Every transition is moved up by 0.76 eV, which makes the least direct gap 2.10 eV, as in HSE06. That is also its band gap.", "The transition across r²SCAN's least direct gap, at Γ, is forbidden or nearly so: its Kane energy 2|p|²/m is under 0.01 eV. The first transition at that point whose mean Kane energy is 1 eV or more lies 0.92 eV higher.", "Direct absorption that is under 1 per μm, but can still matter in a thick piece, begins at the least direct gap of 2.10 eV.", "Some polarisation reaches 1 per μm at 2.47 eV, and at 2.74 eV all of them do, a spread of 0.27 eV. The first polarisation lies at 44° from a and the last at 35° from c, 83° apart.", "Up to 9 eV, the mean ε₂, smoothed, has peaks of 12 at 4.2 eV and 9.2 at 7.6 eV.", "Light of 589 nm lies above the direct gap, so the index there is the real part of a complex one, which we haven't tested and which can change fast with the wavelength. The mean index rises by 0.3200 from 656 to 486 nm, for an Abbe number of 7.2, which doesn't count, since the crystal absorbs at or near those wavelengths.", "Sunlight (AM1.5G) offers 12.6 mA/cm² above the band gap of 2.10 eV, of which a film 500 nm thick on a mirror, with no reflection at its front, absorbs 6.4. With only the radiative loss of a perfect absorber with that gap, a film's efficiency would be 10.5%."]}, "run_times": {"this_property": ["HSE06 single point with band energies (40 atoms, 48 k-points, bands at 4 k-points): 1.7 min on 32 vCPUs (AMD EPYC).", "r²SCAN single point with independent-particle optics, 2 runs (40 atoms, 48 k-points): 65 s (1 k-point for the optics, 129 empty bands) and 27 min (180 empty bands) on 16 vCPUs (AMD EPYC).", "Together these used 8.4 vCPU-hours."]}}